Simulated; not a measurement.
{"material": "amorphous MgSrO₂ on monolayer WSe₂", "family": "amorphous insulators on monolayer channels", "design": {"channel": "WSe2", "host": "Sr", "guest": "Mg", "share": 0.5, "nitrogen": 0}, "what": "band alignment of amorphous MgSrO₂ and monolayer WSe₂, as the mean of 16 stacks", "method": "A stack is periodic, with one perfect trigonal prismatic sheet of 12 formula units between the two faces of a film of the insulator. The film was melted and quenched alone by the learned potential PET-MAD, with every mass set to 25 u, and four hydrogens on each face, which extra anions balance (two H₂O in an oxide). Restraints kept it within 21 Å, the anions apart, and each hydrogen on an anion near its face. That potential, with D3's dispersion, laid the sheet on the film and set the stack's height. Then r²SCAN+rVV10 relaxed its atoms for up to about eight steps at Γ, and r²SCAN at one other k-point lined up the sheet and the film's middle by the potentials at their atoms. The insulator's edges are medians over 6 cells of the glass alone, which PET-MAD quenched and r²SCAN relaxed. They are from PBE0 with 1/ε∞ of exact exchange, in one snapshot of PET-MAD's zero-point and 300 K vibrations. The sheet is cut from the 2H crystal, as r²SCAN+rVV10 relaxes that. Its edges are the free sheet's in HSE06, each moved as spin–orbit coupling moves r²SCAN's. The code is our DFT code, but for the crystal, the spin–orbit shifts and the glass's ε∞, which are VASP's. The optical permittivity is from r²SCAN in VASP.", "check_against_measurements": {"summary": "This method failed its check, against 20 barriers for holes by photoemission on MoS₂ and WS₂ of one or more layers. A change of insulator was 1.31 eV off (root mean square), where 0.5 was allowed and predicting no change gives 1.28. The values were 1.0 eV off, and the worst, one each of TiO₂ and ZnO, 2.5 eV. Three changes of channel on silica were 0.95 eV off, against 0.57. Six conduction edges by internal photoemission were from 0.4 eV too low to 1.4 eV too high. These figures are from before hydrogen was tethered to the anions in the melt. The channel's gap, which the barrier for electrons subtracts, is unchecked, as are the density, the permittivity and the bonds.", "properties": {}}, "caveats": ["The barriers rest on the dipoles of the film's faces, which the potential and the assumed amount of hydrogen set, and the standard errors leave that out. The potential feels no long-range field, and nothing keeps a film unpolarised. So a stack's barriers are for the film's middle, between faces whose own can differ by 2 eV. An insulator that is grown on a sheet may meet it quite differently, and its screening of the sheet's gap isn't included.", "A stack has a gap if r²SCAN gives it over 0.3 eV at its one k-point. The others are averaged in, and the mean is unsound if they are the majority.", "By our own rule, a cell is partly crystallised if its cations' strongest Bragg peak is over half a perfect crystal's. Glassy ones have 0.15 to 0.4 of it, and some lie between.", "The hybrid's gaps of these glasses can miss those of real films by about 2 eV either way. Silica's is 9.9 eV against a measured 8.9 (Afanas'ev and Stesmans, 2000).", "The quick quench leaves defects in some films, such as molecules of water, or silicon with under four anions."], "percent_of_stacks_with_a_gap": 87.5, "channel_gap_ev": 1.763, "values": {"electron_barrier_ev": 2.59, "hole_barrier_ev": 0.567, "insulator_gap_ev": 4.92, "density_g_cm3": 3.736, "optical_permittivity": 3.114}, "standard_errors_of_sampling": {"electron_barrier_ev": 0.113, "hole_barrier_ev": 0.089, "insulator_gap_ev": 0.093, "density_g_cm3": 0.022, "optical_permittivity": 0.011}, "standard_deviation_between_stacks_ev": 0.339, "with_the_glass_edges_from": {"r2scan": {"electron_barrier_ev": 1.948, "hole_barrier_ev": -0.937}, "hse06": {"electron_barrier_ev": 2.134, "hole_barrier_ev": -0.194}, "dielectric_dependent_pbe0_at_rest": {"electron_barrier_ev": 2.64, "hole_barrier_ev": 0.635}}, "partly_crystallised_but_counted_with_the_rest": {"stacks": "0 of 16", "cells_of_the_glass": "0 of 6"}, "estimate_for_four_sheets": {"how": "No such stack was calculated. Four free sheets' edges are placed by the potentials at their outermost sheet's atoms, in the monolayer's line-up. They are from a 6×6 k-mesh, which can widen the gap by about 0.1 eV.", "electron_barrier_ev": 2.706, "hole_barrier_ev": 0.624, "channel_gap_ev": 1.59}, "definitions": "The barrier for holes is the channel's valence edge less the insulator's, and that for electrons is the insulator's conduction edge less the channel's. By our own rule, the glass's valence edge passes over one filled level for every 20 anions, which in oxides usually puts it 0.2 to 0.7 eV under the highest, and with nitrogen can put it further. Its conduction edge passes over up to as many empty levels that are spread over fewer than ten atoms.", "run_times": ["r²SCAN and HSE06 on the channel in our DFT code, 2 runs (3 to 12 atoms): 24 to 45 s each on 16 vCPUs (AMD EPYC, Intel Xeon).", "melt, quench and vibrations of the glass with PET-MAD, 6 runs (116 atoms): 2,060 to 2,735 s each on 4 vCPUs (AMD EPYC).", "r²SCAN relaxation of the glass in our DFT code, 6 runs (116 atoms): 131 to 851 s each on 16 vCPUs (AMD EPYC).", "levels of the glass in our DFT code, once with HSE06 and twice with dielectric-dependent PBE0, 6 runs (116 atoms): 345 to 571 s each on 16 vCPUs (AMD EPYC, Intel Xeon).", "melt and quench of the film with PET-MAD, 16 runs (148 atoms): 2,002 to 3,001 s each on 4 vCPUs (AMD EPYC).", "relaxation of the sheet on the film with PET-MAD and D3, 16 runs (184 atoms): 338 to 1,171 s each on 4 vCPUs (AMD EPYC, Intel Xeon).", "r²SCAN+rVV10 relaxation of the stack in our DFT code, 16 runs (184 atoms): 111 to 440 s each on 16 vCPUs (AMD EPYC, Intel Xeon)."]}